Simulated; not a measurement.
{"material": "amorphous SiO₂/largely crystalline HfO₂ with an oxide layer of 75% Ce and 25% Nb", "family": "dipole layers between amorphous silica and largely crystalline hafnia", "design": {"dopant": "Nb", "codopant": "Ce", "share": 75}, "added_cations_1e14_per_cm2": {"Ce": 5.44, "Nb": 1.81}, "method": "Learned potentials made this structure. NEP89 quenched the two films, and PET-MAD relaxed them, and then, with every mass set to 25 u, melted the middle of the stack at 5000 K, held it at 3200 K for 4.5 ps, cooled it to 1400 K in 9 ps and then to 100 K, and relaxed it. r²SCAN at 500 eV (PAW, Γ point, dipole correction) then relaxed it for up to 12 steps, towards 0.12 eV/Å. Atoms tagged 0 stayed where the potentials put them, and those tagged 2 moved as one body. The undoped stacks' and crystalline oxides' values were calculated beforehand in the DFT code, with the same PAW files. A threshold shift is the vacuum step of a blank, which is the same stack with a layer of HfO₂, less this stack's.", "check_against_measurements": "This method missed its check: for six elements, differences between mean shifts were 0.32 V off, where 0.25 was allowed and predicting no change gives 0.44. That supports a large change's direction, and not its size. The other quantities are unchecked. No measured shift was compared for Ce. No measured shift was compared for Nb.", "limits": "There is no silicon channel, gate metal or fixed charge, and the layer was put at the interface by hand. The potentials have no explicit long-range electrostatics. PET-MAD's energies favour large dipoles more than r²SCAN's do, so it probably exaggerates differences between layers. The slab's free faces can set its gap. The melt's height is fixed by an assumed volume for each oxide, which the added thickness mostly repeats.", "note": "This is one small glass. Its step scatters from glass to glass by 0.6 to 1.2 V, depending on the layer, so only the mean of many is a prediction. A state's shares are as the DFT code divides it among the atoms, and another division would give other shares.", "zero_of_the_shifts": "The blank only adds HfO₂ to HfO₂, which should shift nothing, yet its vacuum step lies 0.26 ± 0.05 V from that of the stack with no layer, for an unknown cause. So the zero of these shifts is unsure by about that much, and those from the blank were mostly more negative than the measured ones.", "threshold_shift_of_all_cells_V": {"mean": -0.548, "standard_error": 0.058, "cells": 121, "mean_from_the_stack_with_no_layer": -0.285}, "r2SCAN": {"vacuum_step_hafnia_less_silica_eV": -0.709, "slab_gap_eV": 0.817, "highest_filled_state_shares": {"O": 0.94, "Si": 0.0, "Hf": 0.05, "Nb": 0.01, "Ce": 0.0}, "lowest_empty_state_shares": {"O": 0.03, "Si": 0.0, "Hf": 0.0, "Nb": 0.0, "Ce": 0.96}, "threshold_shift_V": -0.966, "largest_force_left_eV_per_angstrom": 0.088, "dopants": {"Ce": {"effective_coordination_number": 5.07, "oxygen_bond_angstrom": 2.237, "share_of_its_oxygens_on_Si": 0.57, "share_of_its_oxygens_on_Hf": 0.43}, "Nb": {"effective_coordination_number": 4.84, "oxygen_bond_angstrom": 1.954, "share_of_its_oxygens_on_Si": 0.09, "share_of_its_oxygens_on_Hf": 0.91}}, "Si_O_Si_bridges": 40, "oxygens_on_one_Si": 16, "O_O_bonds": 0}, "structure_from_the_learned_potentials": {"cell_angstrom": [10.5, 10.5, 30.0], "elements": "O O O Si O O O Si Si Si O O O O Si O O O O O O O O O O Si Si O O O Si Si O Si O O Si O O O Si Si Si O Si O O Si O O O O O O O O Si O Si O O Si Si O Si O Si Si O Si O O O Hf O O Hf O O Hf O O O Hf O O Hf Hf Hf O O Hf Hf O O O Hf Hf O O O O O O O Hf O Hf Hf Hf O O O O O O O Hf O O Hf O O Hf O Hf O O O Hf Hf O Hf O O O O O O O O Hf Hf O O O Nb Ce O O O O Ce O O Ce O Nb O O O Ce O O O O O Ce Ce", "tags": "1001110110101101100000101001101011100010000010100111001000101100001101112212211111121222211122112122221221111212122211112211211111112121122221211111111111111111111111111", "positions_angstrom": [[5.214, 7.792, 15.738], [8.244, 7.063, 5.293], [1.873, 1.411, 7.112], [10.339, 3.826, 15.9], [4.495, 5.628, 11.542], [2.222, 6.369, 10.342], [1.326, 9.439, 7.381], [7.811, 6.241, 11.164], [9.849, 2.633, 9.762], [7.905, 9.722, 8.588], [7.193, 1.841, 12.663], [9.821, 8.393, 6.571], [9.35, 6.402, 11.565], [1.293, 7.377, 13.746], [4.308, 3.884, 6.501], [2.797, 8.619, 12.002], [5.52, 3.478, 10.421], [9.495, 9.501, 8.918], [7.973, 9.884, 5.378], [5.726, 4.216, 5.778], [7.394, 2.097, 5.645], [3.8, 10.243, 7.606], [3.568, 10.209, 14.118], [7.485, 3.846, 7.694], [7.52, 5.877, 9.587], [7.238, 3.66, 6.082], [0.405, 1.994, 6.861], [0.602, 2.491, 10.803], [7.05, 5.03, 12.062], [1.698, 5.361, 7.848], [2.93, 5.227, 11.235], [2.68, 9.256, 8.229], [2.967, 3.906, 10.314], [2.675, 10.077, 11.3], [8.639, 1.756, 10.398], [7.784, 0.582, 7.707], [1.443, 4.853, 6.318], [3.001, 4.612, 5.807], [5.106, 3.55, 13.098], [8.394, 4.509, 5.303], [8.338, 4.94, 8.552], [3.43, 1.327, 7.502], [1.965, 6.646, 8.787], [0.536, 7.417, 8.844], [6.946, 9.23, 11.394], [4.382, 4.26, 8.105], [9.376, 4.164, 9.548], [0.031, 8.687, 7.974], [7.431, 8.528, 7.55], [1.193, 0.085, 11.86], [2.415, 9.748, 9.731], [8.334, 10.026, 11.761], [0.649, 3.451, 6.225], [0.347, 5.81, 5.514], [6.853, 9.66, 9.805], [4.195, 2.248, 6.414], [9.213, 5.822, 5.829], [9.158, 5.789, 7.456], [5.549, 4.395, 11.783], [9.852, 1.128, 5.981], [2.142, 5.002, 12.591], [0.759, 1.651, 12.213], [8.248, 0.815, 6.154], [3.086, 7.684, 8.168], [8.273, 8.459, 6.134], [10.147, 2.132, 8.257], [9.196, 9.016, 15.194], [4.213, 3.365, 9.453], [3.798, 1.894, 8.974], [8.43, 1.145, 11.9], [9.571, 3.445, 14.511], [3.73, 0.751, 11.559], [9.271, 1.067, 22.431], [5.347, 9.903, 23.132], [1.692, 2.196, 13.407], [4.073, 2.761, 24.33], [5.546, 6.224, 22.819], [5.034, 9.585, 20.774], [9.629, 7.954, 21.981], [2.026, 5.165, 17.848], [0.509, 6.604, 18.146], [1.841, 7.256, 21.171], [8.164, 5.242, 19.234], [2.967, 7.786, 24.076], [8.931, 7.979, 19.056], [1.179, 4.437, 22.637], [5.44, 2.691, 22.789], [7.901, 1.024, 23.968], [0.509, 6.433, 22.619], [7.032, 7.621, 11.468], [0.319, 2.461, 20.538], [5.895, 0.777, 19.959], [2.727, 4.44, 23.939], [3.528, 9.741, 24.524], [9.065, 3.862, 22.106], [7.233, 7.013, 21.624], [0.108, 2.635, 22.896], [0.995, 1.981, 18.578], [6.146, 8.172, 23.621], [6.995, 6.011, 24.317], [3.933, 4.344, 22.294], [6.461, 4.409, 22.412], [6.981, 6.957, 17.475], [8.861, 9.545, 23.93], [1.272, 8.381, 23.166], [4.946, 6.0, 16.705], [9.211, 8.52, 13.662], [5.075, 2.69, 16.639], [9.651, 4.157, 20.176], [8.122, 7.645, 23.491], [7.823, 0.99, 20.14], [9.269, 2.694, 24.449], [7.669, 9.498, 15.738], [1.596, 2.77, 24.502], [1.697, 6.195, 24.38], [1.251, 0.778, 22.961], [10.48, 9.762, 20.357], [0.403, 7.724, 19.84], [3.052, 6.801, 17.078], [2.973, 5.794, 19.547], [10.358, 9.874, 22.368], [4.0, 7.814, 22.418], [9.091, 4.598, 16.626], [6.728, 6.578, 19.634], [6.284, 0.081, 24.707], [9.065, 6.425, 17.487], [2.917, 3.328, 19.095], [3.682, 2.122, 15.28], [4.829, 10.011, 16.934], [3.679, 7.761, 20.387], [8.853, 10.18, 19.165], [4.909, 7.779, 18.582], [8.033, 4.337, 23.815], [2.201, 0.524, 17.594], [6.564, 0.962, 22.403], [5.054, 6.171, 20.776], [6.38, 1.926, 15.265], [6.794, 2.776, 24.298], [9.425, 6.07, 23.827], [3.95, 0.964, 22.454], [4.152, 6.052, 24.338], [3.197, 8.888, 17.464], [2.826, 1.16, 24.1], [9.892, 0.936, 18.17], [1.109, 4.867, 15.825], [6.918, 9.728, 18.564], [6.319, 8.926, 16.928], [0.179, 7.994, 12.261], [5.43, 4.918, 18.722], [5.443, 1.692, 18.258], [9.753, 1.447, 12.765], [6.12, 4.401, 15.98], [3.395, 7.996, 14.057], [3.638, 4.297, 16.765], [5.817, 9.702, 12.416], [2.83, 4.128, 14.419], [0.406, 3.981, 18.511], [4.198, 4.279, 20.074], [10.261, 10.214, 15.381], [4.006, 5.868, 14.673], [5.202, 2.671, 20.664], [4.983, 1.041, 13.309], [2.24, 8.661, 19.183], [10.4, 5.846, 20.686], [0.651, 2.484, 16.464], [2.231, 8.954, 15.775], [9.442, 7.712, 16.11], [1.701, 0.622, 15.429], [7.46, 3.512, 14.395]]}, "structure_after_r2SCAN": {"cell_angstrom": [10.5, 10.5, 30.0], "elements": "O O O Si O O O Si Si Si O O O O Si O O O O O O O O O O Si Si O O O Si Si O Si O O Si O O O Si Si Si O Si O O Si O O O O O O O O Si O Si O O Si Si O Si O Si Si O Si O O O Hf O O Hf O O Hf O O O Hf O O Hf Hf Hf O O Hf Hf O O O Hf Hf O O O O O O O Hf O Hf Hf Hf O O O O O O O Hf O O Hf O O Hf O Hf O O O Hf Hf O Hf O O O O O O O O Hf Hf O O O Nb Ce O O O O Ce O O Ce O Nb O O O Ce O O O O O Ce Ce", "tags": "1001110110101101100000101001101011100010000010100111001000101100001101112212211111121222211122112122221221111212122211112211211111112121122221211111111111111111111111111", "positions_angstrom": [[5.611, 7.78, 15.605], [8.244, 7.063, 5.293], [1.873, 1.411, 7.112], [10.581, 3.992, 15.965], [4.489, 5.609, 11.559], [2.255, 6.38, 10.334], [1.326, 9.439, 7.381], [7.89, 6.19, 11.186], [9.866, 2.643, 9.756], [7.905, 9.722, 8.588], [7.204, 1.918, 12.581], [9.821, 8.393, 6.571], [9.428, 6.155, 11.618], [1.757, 7.171, 14.115], [4.308, 3.884, 6.501], [2.649, 8.636, 12.129], [5.54, 3.483, 10.403], [9.495, 9.501, 8.918], [7.973, 9.884, 5.378], [5.726, 4.216, 5.778], [7.394, 2.097, 5.645], [3.8, 10.243, 7.606], [3.577, 10.331, 14.072], [7.485, 3.846, 7.694], [7.551, 5.896, 9.604], [7.238, 3.66, 6.082], [0.405, 1.994, 6.861], [0.602, 2.617, 10.818], [7.055, 5.012, 12.061], [1.698, 5.361, 7.848], [2.936, 5.216, 11.219], [2.68, 9.256, 8.229], [2.985, 3.89, 10.324], [2.596, 10.067, 11.329], [8.694, 1.703, 10.378], [7.784, 0.582, 7.707], [1.443, 4.853, 6.318], [3.001, 4.612, 5.807], [5.084, 3.528, 13.056], [8.394, 4.509, 5.303], [8.338, 4.94, 8.552], [3.43, 1.327, 7.502], [1.965, 6.646, 8.787], [0.536, 7.417, 8.844], [7.038, 9.215, 11.468], [4.382, 4.26, 8.105], [9.36, 4.158, 9.544], [0.031, 8.687, 7.974], [7.431, 8.528, 7.55], [1.2, 0.259, 11.835], [2.394, 9.68, 9.758], [8.346, 10.075, 11.934], [0.649, 3.451, 6.225], [0.347, 5.81, 5.514], [6.939, 9.645, 9.876], [4.195, 2.248, 6.414], [9.213, 5.822, 5.829], [9.158, 5.789, 7.456], [5.562, 4.386, 11.772], [9.852, 1.128, 5.981], [2.028, 5.119, 12.518], [0.781, 1.788, 12.234], [8.248, 0.815, 6.154], [3.086, 7.684, 8.168], [8.273, 8.459, 6.134], [10.147, 2.132, 8.257], [9.482, 9.064, 15.009], [4.228, 3.357, 9.443], [3.798, 1.894, 8.974], [8.478, 1.179, 11.901], [9.761, 3.664, 14.582], [3.77, 0.659, 11.521], [9.656, 1.247, 22.414], [5.732, 10.083, 23.114], [1.753, 2.339, 13.401], [4.458, 2.941, 24.312], [5.931, 6.404, 22.802], [5.49, 9.765, 20.767], [10.03, 8.126, 21.946], [2.364, 5.376, 17.851], [0.833, 6.812, 18.156], [2.197, 7.426, 21.15], [8.474, 5.438, 19.272], [3.352, 7.966, 24.058], [9.166, 8.087, 19.129], [1.564, 4.617, 22.619], [5.825, 2.871, 22.772], [8.286, 1.204, 23.95], [0.894, 6.613, 22.602], [7.238, 7.616, 11.547], [0.676, 2.618, 20.51], [6.223, 0.984, 19.944], [3.112, 4.62, 23.921], [3.913, 9.921, 24.507], [9.448, 4.036, 22.084], [7.633, 7.22, 21.619], [0.493, 2.815, 22.878], [1.362, 2.162, 18.599], [6.531, 8.352, 23.603], [7.38, 6.191, 24.299], [4.318, 4.524, 22.276], [6.846, 4.589, 22.395], [7.289, 7.116, 17.429], [9.246, 9.725, 23.912], [1.657, 8.561, 23.149], [5.301, 6.046, 16.627], [9.648, 8.313, 13.58], [5.252, 2.726, 16.575], [9.987, 4.335, 20.158], [8.507, 7.825, 23.473], [8.158, 1.182, 20.029], [9.654, 2.874, 24.431], [7.914, 9.533, 15.386], [1.981, 2.95, 24.484], [2.082, 6.375, 24.363], [1.636, 0.958, 22.943], [10.789, 9.932, 20.33], [0.728, 7.904, 19.877], [3.446, 6.953, 17.013], [3.327, 5.98, 19.528], [10.743, 10.054, 22.35], [4.385, 7.994, 22.4], [9.395, 4.774, 16.752], [7.176, 6.88, 19.646], [6.669, 0.261, 24.689], [9.389, 6.626, 17.504], [3.277, 3.501, 19.101], [3.838, 2.236, 15.205], [5.156, 10.099, 16.628], [4.035, 7.912, 20.371], [9.183, 10.354, 19.105], [5.184, 8.112, 18.557], [8.418, 4.517, 23.797], [2.602, 0.742, 17.596], [6.949, 1.142, 22.385], [5.471, 6.362, 20.713], [6.544, 1.928, 15.195], [7.179, 2.956, 24.28], [9.81, 6.25, 23.809], [4.335, 1.144, 22.436], [4.537, 6.232, 24.321], [3.547, 9.092, 17.516], [3.211, 1.34, 24.082], [10.308, 1.032, 18.121], [1.361, 5.018, 15.843], [7.336, 9.904, 18.302], [6.667, 9.05, 16.735], [0.611, 7.292, 12.462], [5.714, 5.081, 18.602], [5.66, 1.758, 18.202], [9.744, 1.649, 12.79], [6.384, 4.389, 15.883], [3.65, 8.102, 14.202], [3.889, 4.392, 16.71], [5.832, 9.622, 12.446], [2.998, 4.26, 14.424], [0.778, 4.159, 18.507], [4.586, 4.468, 20.026], [10.465, 10.338, 15.11], [4.292, 5.889, 14.596], [5.608, 2.863, 20.623], [5.021, 1.071, 13.213], [2.567, 8.852, 19.203], [10.75, 6.004, 20.677], [0.898, 2.636, 16.451], [2.471, 9.108, 15.878], [9.745, 7.938, 16.141], [1.889, 0.734, 15.447], [7.668, 3.436, 14.31]]}, "run_times": ["melt and quench of 2 cells with the learned potential PET-MAD, 64 runs (169 atoms): 2,095 to 5,695 s each on 4 vCPUs (AMD EPYC, Intel Xeon).", "r²SCAN relaxation, 127 runs (169 atoms): 546 to 6,864 s each on 16 vCPUs (AMD EPYC, Intel Xeon).", "HSE06 single point, 4 runs (169 atoms): 672 to 1,962 s each on 16 vCPUs (AMD EPYC, Intel Xeon).", "r²SCAN relaxation, with no result as it passed its time limit: 21,604 s on 16 vCPUs (Intel Xeon)."]}